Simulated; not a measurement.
{"formula": "Sr3(BO3)2", "space_group": "R-3c", "property": "Seebeck coefficient against doping and temperature", "of": {"carriers": "electrons"}, "method": {"name": "Boltzmann equation at a constant relaxation time, on r²SCAN's bands with spin–orbit coupling", "program": "The DFT code and BoltzTraP2 26.3.1"}, "notes": ["BoltzTraP2 interpolated the bands from 83 k-points that symmetry leaves distinct, and misses further points near the edges by about 1 meV.", "Each mass is that of one parabolic band with as many electrons and the same conductivity or Seebeck coefficient.", "The values without an axis are for grains of all orientations side by side.", "While one sign of carrier conducts, the coefficient depends on how the relaxation time changes with energy, and not on its length. The second set of values has scattering in proportion to the density of states, which in doped crystals missed measurements by more, nearly always falling short, and sometimes had the wrong sign.", "The highest power factor is sought among the dopings of 10¹⁷ to 10²¹ per cm³ that give the coefficient the carriers' own sign, and leave the Fermi level within 0.5 eV of the gap.", "Doping only moves the Fermi level in the static crystal's bands, which is crude at 10²¹ per cm³. Phonon drag and polarons are left out, and whether the crystal can be so doped or so heated isn't calculated.", "The remaining notes are on the crystal's structure and ground state.", "The gap in r²SCAN is typically 20 to 30% too narrow, by our tests."], "caution": "Some of these results are doubtful; see the notes after them.", "values": {"net_doping_per_cm3": [1e+18, 1e+19, 1e+20, 1e+21], "seebeck_coefficient_microvolt_per_K": {"300 K": [-400, -210, -67, null], "600 K": [-491, -295, -122, null], "900 K": [-545, -348, -165, null]}, "seebeck_coefficient_with_scattering_by_density_of_states_microvolt_per_K": {"300 K": [-351, -167, -42, null], "600 K": [-441, -248, -84, null], "900 K": [-493, -297, -119, null]}, "seebeck_coefficient_by_axis_microvolt_per_K": {"a": {"300 K": [-400, -210, -66, null], "600 K": [-490, -294, -121, null], "900 K": [-543, -346, -162, null]}, "c": {"300 K": [-401, -211, -68, null], "600 K": [-492, -297, -123, null], "900 K": [-547, -350, -168, null]}}, "conductivity_over_relaxation_time_1e18_per_ohm_m_s": {"300 K": [0.058, 0.58, 5.6, null], "600 K": [0.057, 0.56, 5.4, null], "900 K": [0.055, 0.55, 5.3, null]}, "conductivity_over_relaxation_time_by_axis_1e18_per_ohm_m_s": {"a": {"300 K": [0.049, 0.49, 4.6, null], "600 K": [0.047, 0.47, 4.5, null], "900 K": [0.045, 0.45, 4.3, null]}, "c": {"300 K": [0.077, 0.77, 7.5, null], "600 K": [0.076, 0.75, 7.3, null], "900 K": [0.074, 0.74, 7.2, null]}}, "fermi_level_above_the_conduction_band_bottom_eV": {"300 K": [-0.05, 0.02, 0.15, null], "600 K": [-0.17, -0.04, 0.14, null], "900 K": [-0.3, -0.11, 0.11, null]}, "conductivity_mass_in_electron_masses": {"300 K": [0.48, 0.49, 0.51, null], "600 K": [0.5, 0.5, 0.52, null], "900 K": [0.51, 0.52, 0.53, null]}, "seebeck_mass_in_electron_masses": {"300 K": [0.48, 0.49, 0.49, null], "600 K": [0.49, 0.49, 0.5, null], "900 K": [0.5, 0.5, 0.5, null]}, "highest_power_factor_over_relaxation_time_1e10_W_per_m_K2_s": {"300 K": 3.0, "600 K": 8.1, "900 K": 15}, "doping_at_that_power_factor_per_cm3": {"300 K": 3e+19, "600 K": 8e+19, "900 K": 2e+20}, "seebeck_coefficient_at_that_power_factor_microvolt_per_K": {"300 K": -130, "600 K": -137, "900 K": -132}, "gap_of_these_bands_eV": 5.19}, "structure": {"cell": {"a": 9.055, "c": 12.534}, "sites": [["Sr", "18e", 0.3547, 0, 0.25], ["B", "12c", 0, 0, 0.1156], ["O", "36f", 0.01, 0.1581, 0.3857]], "relaxed_in": "r²SCAN", "starting_structure": "a measured one from the Crystallography Open Database"}, "ground_state": {"method": "r²SCAN", "program": "dft", "energy_above_hull_meV_per_atom": 0, "magnetic_order": "none"}, "notes_on_the_results": {"notes": ["The bands have a gap of 5.19 eV, against a gap of 5.19 eV without spin–orbit coupling.", "Within 0.3 eV of their bottom, the conduction bands have minima at Γ (one valley).", "A null Seebeck coefficient at one doping is where the Fermi level would lie over 0.5 eV beyond the gap, which wasn't calculated."], "on_the_method": {"known_error": "In our only tests with gaps over 1 eV in r²SCAN, on three oxides and TiCoSb, whose gaps reach 2.2 eV, it fell short of all 14 measured coefficients, typically by a third."}}, "run_times": {"this_property": ["r²SCAN+SOC single point with band energies, 3 runs (22 atoms, 32 k-points): from 14 s (bands at 22 k-points) to 35 s (bands at 70 k-points) on 16 vCPUs (AMD EPYC), summing to 70 s.", "BoltzTraP2, band interpolation and Boltzmann transport (22 atoms, 19 bands, 83 irreducible k-points): 6 s on 4 vCPUs (AMD EPYC).", "BoltzTraP2, band interpolation and search for valleys (22 atoms, 19 bands, 83 irreducible k-points): 3 s on 4 vCPUs (AMD EPYC).", "Together these used 19 vCPU-minutes."]}}